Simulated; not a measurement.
{"formula": "NbHBr6", "space_group": "P-1", "property": "refractive index and optical absorption", "method": {"name": "r²SCAN+rVV10 by independent particles, moved to HSE06's gap, without excitons, local fields, phonons or spin–orbit coupling", "program": "dft", "known_error": "In our tests on 54 crystals with direct gaps over 1.2 eV, it missed the refractive index measured below the gap by 3% on average, while Abbe numbers were about a quarter too high, and absorption near the edge was often only half the measured."}, "notes": ["Local fields would lower the index and the absorption most for light polarised perpendicular to its chains.", "The onsets share the error of HSE06's gap. We have no test on such crystals, and in our tests on other compounds of early transition metals HSE06 was usually wider than the measured gap, mostly an edge of absorption, by 0.4 to 1.0 eV.", "Coordinates of k are in the reciprocal axes of the conventional cell.", "The remaining notes are on the crystal's structure and ground state.", "The gap of a halide in r²SCAN+rVV10 is typically 25 to 35% too narrow, by our tests."], "values": {"refractive_index_at_long_wavelengths": 2.35, "electronic_permittivity": 5.52, "refractive_index_at_589_nm": 2.74, "refractive_index_at_589_nm_by_polarisation": {"at 37° from a": 2.34, "at 24° from b": 2.84, "at 30° from c": 3.02}, "birefringence_at_long_wavelengths": 0.428, "birefringence_at_589_nm": 0.68, "abbe_number": null, "onset_of_direct_absorption_at_1_per_μm_eV": 2.35, "onset_above_band_gap_eV": 0.16, "onset_of_direct_absorption_at_10_per_μm_eV": 2.59, "direct_absorption_at_589_nm_per_μm": 0, "efficiency_of_an_ideal_solar_cell_0.5_μm_thick_by_direct_absorption_percent": 14.9}, "structure": {"cell": {"a": 6.552, "b": 6.509, "c": 6.416, "alpha": 101.3, "beta": 96.13, "gamma": 120.4}, "sites": [["Nb", "1a", 0, 0, 0], ["H", "1d", 0.5, 0, 0], ["Br", "2i", 0.086, 0.3914, 0.2512], ["Br", "2i", 0.2337, 0.2366, 0.7595], ["Br", "2i", 0.4025, 0.0679, 0.2238]], "relaxed_in": "r²SCAN+rVV10", "starting_structure": "a calculated one from the Alexandria database"}, "ground_state": {"method": "r²SCAN+rVV10", "program": "dft", "energy_above_hull_meV_per_atom": 39, "magnetic_order": "none"}, "notes_on_the_results": {"notes": ["Every transition is moved up by 0.68 eV, which makes the least direct gap 2.27 eV, as in HSE06. The band gap in HSE06 is 2.19 eV, and without phonons nothing is absorbed between the two.", "The transition across r²SCAN+rVV10's least direct gap, at a point near k = (0.05, −0.52, 0.26), is weak: its Kane energy 2|p|²/m is 0.05 eV, as a mean over polarisations. No transition at that point up to 3.0 eV higher has a mean Kane energy of 1 eV.", "Some polarisation reaches 1 per μm at 2.29 eV, and at 2.40 eV all of them do, a spread of 0.11 eV. The first polarisation lies at 41° from a and the last at 26° from b, 88° apart.", "Up to 9 eV, the mean ε₂, smoothed by 0.1 eV, has peaks of 9.6 at 3.2 eV, 4.1 at 6.9 eV and 5.3 at 7.5 eV.", "The mean index rises by 0.6602 from 656 to 486 nm, for an Abbe number of 2.6, which doesn't count, since the crystal absorbs at or near those wavelengths.", "Sunlight (AM1.5G) offers 10.9 mA/cm² above the band gap of 2.19 eV, of which a film 500 nm thick on a mirror, with no reflection at its front, absorbs 8.6 by direct transitions. With only the radiative loss of a perfect absorber with that gap, a film's efficiency would be 14.9%."]}, "run_times": {"this_property": ["HSE06 single point with band energies (8 atoms, 48 k-points, bands at 9 k-points): 9 s on 16 vCPUs (Intel Xeon).", "r²SCAN+rVV10 single point with independent-particle optics (8 atoms, 100 k-points, 74 bands, k·p interpolation between the k-points): 67 s on 4 vCPUs (Intel Xeon).", "r²SCAN+rVV10 single point with independent-particle optics (8 atoms, 100 k-points, 1 k-point for the optics, 21 empty bands): 42 s on 4 vCPUs (Intel Xeon).", "Together these used 9.7 vCPU-minutes."]}}